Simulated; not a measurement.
{"formula": "C13H12ClNO", "space_group": "P-1", "property": "orbital make-up of the electronic states", "method": {"name": "r²SCAN+rVV10, with Löwdin's projections of the states", "program": "our DFT code", "known_error": "In our tests on 61 crystals, our DFT code and VASP agreed within 0.05 eV on a centre and 1 point on a share nine times in ten, but another choice of orbitals often changes a share by 10 to 60% of itself, and typically moves a centre by 0.1 eV, or by 0.3 for an early metal's d and 0.7 for a metal's p."}, "notes": ["Our DFT code projects the states on free atoms' orbitals, made orthogonal by Löwdin's method, and our own script averages over energy, so counts and shares are approximate.", "A shell's centre is the mean energy of the middle 80% of its filled states, over all its element's atoms, and its marks are the means around their 10% and 90% points. Its count includes its share of the bonds, so a formally empty shell has one too.", "What a shell has below the lowest energy that is counted, as in the 2s bands of N, O and F, is left out, so its count can be short.", "Energies are from the valence-band top, and states are counted down to −12 eV. A shell may have gaps between its marks, so its centre is a mean and needn't be a level. Weight in a distant band can pull a mark far out, and the centre too.", "The shares of the highest filled and the lowest empty state are means over any states that are degenerate with them. Those within 0.3 eV can differ, since a flatter band nearby can outweigh that state.", "The rest of the states lies in shells that aren't named, such as most elements' outer s, or in no orbital, as between the atoms.", "The remaining notes are on the crystal's structure and ground state.", "In a crystal of molecules, the gap in r²SCAN+rVV10 was typically 35 to 45% narrower than by G₀W₀ in our tests."], "structure": {"cell": {"a": 5.487, "b": 7.69, "c": 12.9, "alpha": 84.05, "beta": 89.05, "gamma": 87.74}, "sites": [["C", "2i", 0.0263, 0.2243, 0.3973], ["C", "2i", 0.0971, 0.7917, 0.8093], ["C", "2i", 0.1175, 0.125, 0.2307], ["C", "2i", 0.1803, 0.1334, 0.3335], ["C", "2i", 0.1893, 0.6948, 0.6402], ["C", "2i", 0.2057, 0.6209, 0.1482], ["C", "2i", 0.2285, 0.6316, 0.2543], ["C", "2i", 0.2505, 0.7017, 0.7439], ["C", "2i", 0.3422, 0.6841, 0.9619], ["C", "2i", 0.3678, 0.7014, 0.0759], ["C", "2i", 0.4148, 0.197, 0.7809], ["C", "2i", 0.4201, 0.7221, 0.2894], ["C", "2i", 0.4427, 0.2048, 0.8878], ["H", "2i", -0.0004, 0.807, 0.9598], ["H", "2i", 0.0584, 0.5482, 0.1205], ["H", "2i", 0.0996, 0.5687, 0.3089], ["H", "2i", 0.2352, 0.0523, 0.1807], ["H", "2i", 0.2323, 0.0127, 0.9342], ["H", "2i", 0.3076, 0.6235, 0.59], ["H", "2i", 0.2637, 0.1272, 0.754], ["H", "2i", 0.2975, 0.5492, 0.951], ["H", "2i", 0.3476, 0.0698, 0.3639], ["H", "2i", 0.4176, 0.635, 0.7721], ["H", "2i", 0.4407, 0.7302, 0.3721], ["H", "2i", 0.5149, 0.7099, 0.9211], ["O", "2i", 0.2866, 0.1251, 0.9588], ["N", "2i", 0.154, 0.8069, 0.9143], ["Cl", "2i", 0.1083, 0.2393, 0.5257]], "relaxed_in": "r²SCAN+rVV10", "starting_structure": "a measured one from the Crystallography Open Database"}, "values": {"filled_shells": {"C 2p": {"electrons_per_atom": 2.8, "centre_eV": -4.97, "lower_mark_eV": -9.4, "upper_mark_eV": -1.1}, "H 1s": {"electrons_per_atom": 0.6, "centre_eV": -6.02, "lower_mark_eV": -9.9, "upper_mark_eV": -3.2}, "O 2p": {"electrons_per_atom": 4.7, "centre_eV": -4.95, "lower_mark_eV": -9.5, "upper_mark_eV": -1.4}, "N 2p": {"electrons_per_atom": 3.6, "centre_eV": -5.4, "lower_mark_eV": -9.3, "upper_mark_eV": -0.8}, "Cl 3p": {"electrons_per_atom": 5.1, "centre_eV": -3.4, "lower_mark_eV": -6.7, "upper_mark_eV": -1.8}}, "shares_within_0.3_eV_of_the_valence_band_top_percent": {"C 2p": 59, "N 2p": 20, "Cl 3p": 10, "O 2p": 5, "H 1s": 4, "the rest": 2}, "shares_within_0.3_eV_of_the_conduction_band_bottom_percent": {"C 2p": 87, "H 1s": 2, "N 2p": 1, "the rest": 9}, "shares_of_the_highest_filled_state_percent": {"C 2p": 57, "N 2p": 21, "Cl 3p": 11, "O 2p": 6, "H 1s": 4, "the rest": 2}, "shares_of_the_lowest_empty_state_percent": {"C 2p": 86, "H 1s": 3, "the rest": 10}}, "ground_state": {"method": "r²SCAN+rVV10", "program": "our DFT code", "energy_above_hull_meV_per_atom": 221, "magnetic_order": "none"}, "notes_on_the_results": {"notes": ["The remaining notes are on the crystal's structure and ground state.", "Its volume ends 6% smaller than in the measured structure from which it began. The calculation leaves out thermal and zero-point expansion."]}, "run_times": {"this_property": ["Our DFT code, r²SCAN+rVV10 single point with density of states (56 atoms, 60 k-points, 400-point k-mesh for the density of states): 89 s on 16 vCPUs (AMD EPYC)."]}}